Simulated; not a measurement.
{"formula": "SrTmAgSe3", "space_group": "P2_1/m", "property": "Bader charges", "method": {"name": "r²SCAN+rVV10, with Bader's analysis of the density", "program": "our DFT code", "known_error": "In our tests on ten compounds of lanthanides with 4f in the core, our DFT code's charge on the lanthanide was 0.03 to 0.08 e higher than VASP's, and no other element's differed by more."}, "notes": ["Sites are numbered by element in the order of the structure's list, and are given only where an element's atoms differ by 0.05 e or more.", "A Bader charge is not an oxidation state: in a salt it's usually smaller, and in an alloy it also counts how the atoms share the space.", "Our own script averages the atoms' charges, and gives any maximum of the density on a bond between two like atoms of a non-metal or metalloid to those atoms.", "The remaining notes are on the crystal's structure and ground state.", "Tm is calculated as trivalent, with its 4f electrons held in the core, so their moment and levels are left out. Its PAW file is pslibrary's, regenerated with an added f projector that was set by agreement with VASP.", "Tm's empty 4f level may really lie below the conduction band, and narrow the gap.", "r²SCAN+rVV10 puts Cu's and Ag's filled d levels too high, so such a compound's gap is typically 0.6 to 1.1 eV too narrow, and can close."], "values": {"mean_charges_e": {"Ag": 0.12, "Sr": 1.53, "Tm": 1.9, "Se": -1.18}, "charges_of_unlike_sites_e": {"Se1": -1.23, "Se2": -1.35, "Se3": -0.97}, "mean_basin_volumes_Å3": {"Ag": 19.2, "Sr": 19.4, "Tm": 14.9, "Se": 32.8}}, "structure": {"cell": {"a": 8.27, "b": 4.115, "c": 9.234, "beta": 104.93}, "sites": [["Ag", "2e", 0.0904, 0.25, 0.0862], ["Sr", "2e", 0.2047, 0.25, 0.7475], ["Tm", "2e", 0.678, 0.25, 0.6635], ["Se", "2e", 0.0972, 0.25, 0.3717], ["Se", "2e", 0.5594, 0.25, 0.3471], ["Se", "2e", 0.7325, 0.25, 0.9784]], "relaxed_in": "r²SCAN+rVV10", "starting_structure": "a calculated one from the Alexandria database"}, "ground_state": {"method": "r²SCAN+rVV10", "program": "our DFT code", "energy_above_hull_meV_per_atom": 1, "magnetic_order_without_4f_moments": "none"}, "run_times": {"this_property": ["Our DFT code, r²SCAN+rVV10 single point with Bader charges (12 atoms, 144 k-points): 17 s on 16 vCPUs (Intel Xeon)."]}}